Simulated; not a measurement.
{"formula": "La2Ti2O7", "space_group": "P2_1", "property": "relaxed structure and ground state", "method": {"name": "vdW-DF3-opt2", "program": "VASP 6.6.1", "in_general": "The crystal is relaxed with density functional theory in VASP, a plane-wave PAW code, using vdW-DF3-opt2, a nonlocal van der Waals functional, with spin. DFT starts from a learned potential's guess (PET-MAD or PET-OMat) where that lies near the starting structure, and from the starting structure too where the guess goes far. A few collinear magnetic orders are tried wherever a moment survives, and the relaxation keeps the starting symmetry unless such an order lowers it. All this is at 0 K, for perfectly ordered crystals, without zero-point energy, spin–orbit coupling or a Hubbard U. VASP gives the energies, forces and stresses, and our own optimiser moves the atoms and the cell, with the stress corrected for the finite cutoff."}, "structure": {"cell": {"a": 7.781, "b": 5.542, "c": 13.033, "beta": 98.62}, "sites": [["La", "2a", 0.1473, 0, 0.0817], ["La", "2a", 0.2268, 0.5875, 0.4028], ["La", "2a", 0.2793, 0.0938, 0.6153], ["La", "2a", 0.3502, 0.5476, 0.8886], ["Ti", "2a", 0.0318, 0.5819, 0.6191], ["Ti", "2a", 0.077, 0.0544, 0.8227], ["Ti", "2a", 0.4174, 0.55, 0.1736], ["Ti", "2a", 0.4725, 0.0833, 0.3792], ["O", "2a", 0.0335, 0.3242, 0.5177], ["O", "2a", 0.0293, 0.8938, 0.6857], ["O", "2a", 0.0855, 0.7921, 0.9087], ["O", "2a", 0.1065, 0.383, 0.7274], ["O", "2a", 0.1229, 0.2748, 0.9309], ["O", "2a", 0.1741, 0.6339, 0.1959], ["O", "2a", 0.2231, 0.0458, 0.3919], ["O", "2a", 0.2732, 0.658, 0.5929], ["O", "2a", 0.3275, 0.0129, 0.8087], ["O", "2a", 0.3821, 0.2769, 0.1022], ["O", "2a", 0.4039, 0.7647, 0.0601], ["O", "2a", 0.4378, 0.3981, 0.3156], ["O", "2a", 0.4758, 0.324, 0.5194], ["O", "2a", 0.492, 0.8886, 0.2695]], "relaxed_in": "vdW-DF3-opt2", "starting_structure": "a measured one from the Crystallography Open Database", "before_relaxation": {"space_group": "P2_1", "cell": {"a": 7.8, "b": 5.546, "c": 13.011, "beta": 98.6}, "sites": [["La", "2a", 0.1475, 0, 0.0836], ["La", "2a", 0.2259, 0.587, 0.4007], ["La", "2a", 0.2789, 0.0913, 0.6138], ["La", "2a", 0.3502, 0.5387, 0.8909], ["Ti", "2a", 0.032, 0.5783, 0.6191], ["Ti", "2a", 0.078, 0.0467, 0.8228], ["Ti", "2a", 0.4167, 0.5438, 0.1737], ["Ti", "2a", 0.4729, 0.0815, 0.38], ["O", "2a", 0.03, 0.3173, 0.516], ["O", "2a", 0.033, 0.8813, 0.687], ["O", "2a", 0.089, 0.7873, 0.909], ["O", "2a", 0.098, 0.3723, 0.726], ["O", "2a", 0.121, 0.2633, 0.932], ["O", "2a", 0.175, 0.6203, 0.2], ["O", "2a", 0.224, 0.0423, 0.391], ["O", "2a", 0.275, 0.6433, 0.59], ["O", "2a", 0.327, 0.0183, 0.812], ["O", "2a", 0.387, 0.2723, 0.102], ["O", "2a", 0.401, 0.7523, 0.06], ["O", "2a", 0.441, 0.3863, 0.311], ["O", "2a", 0.479, 0.3153, 0.52], ["O", "2a", 0.483, 0.8783, 0.271]]}}, "values": {"volume_Å3_per_atom": 12.63, "density_g_per_cm3": 5.8, "formation_energy_eV_per_atom": -3.579, "band_gap_eV": 2.85, "least_direct_gap_eV": 2.87, "magnetic_order": "none"}, "measured": ["Measured at an unlisted temperature: a = 7.800 Å, b = 5.546 Å, c = 13.011 Å and β = 98.60° (Gasperin, Acta Crystallographica B, 1975; COD 1001022). The relaxed volume is 0.1% smaller. In the measured cell, the relaxed fractional coordinates put every atom within 0.09 Å of its measured place."], "notes_on_the_results": {"notes": ["Relaxed La₂Ti₂O₇: space group P2_1, 44 atoms in the primitive cell, 12.63 Å³ per atom, 5.80 g/cm³", "Neighbours: La1 has 7 O at 2.37 to 2.51 Å. La2 has 10 O at 2.38 to 3.01 Å [2 more O at 3.31 to 3.34 Å]. La3 has 9 O at 2.43 to 2.89 Å [3 more O at 3.14 to 3.15 Å]. La4 has 8 O at 2.43 to 2.78 Å [2 more O at 3.14 Å]. Ti1 and Ti2 have 6 O at 1.82 to 2.23 Å [TiO₆ octahedron, uneven bonds, angles 79 to 103°]. Ti3 and Ti4 have 6 O (5 at 1.78 to 2.02 and 1 at 2.26 to 2.28 Å) [TiO₆ octahedron, uneven bonds, angles 78 to 103°]. O1 and O13 have 2 Ti (1 at 1.95 and 1 at 2.23 to 2.26 Å) and 3 La at 2.47 to 2.74 Å. O2, O6, O8, O9 and O12 have 2 Ti at 1.93 to 2.02 Å (139 to 163° apart) and 2 La at 2.38 to 2.78 Å. O3, O5 and O11 have 1 Ti at 1.83 to 1.89 Å and 3 La at 2.43 to 2.52 Å. O4 and O14 have 2 Ti (1 at 1.81 to 1.82 and 1 at 2.23 to 2.28 Å) (151° apart) and 2 La at 2.67 to 2.76 Å. O7 has 2 Ti at 1.98 Å (165° apart) and 3 La (1 at 2.54, 1 at 2.89 and 1 at 3.01 Å). O10 has 1 Ti at 1.78 Å and 2 La at 2.37 and 2.43 Å. The shortest La–Ti distance is 3.32 Å, Ti–Ti 3.70 Å and La–La 3.87 Å.", "Formation energy: −3.579 eV per atom, from double hcp La (space group P6_3/mmc), ω-Ti (space group P6/mmm; vdW-DF3-opt2 puts this form 12 meV per atom lower than hcp Ti) and O₂ molecules.", "Magnetism: no moments survive from a start with parallel spins.", "Band gap (vdW-DF3-opt2): 2.85 eV, indirect, from a point near k = (0, 0.17, 0) to Γ. At their nearest, the two edges' k-points lie 0.19 Å⁻¹ apart. The least direct gap is 2.87 eV, at Γ. Here k is in the reciprocal axes of the conventional cell."]}, "run_times": {"this_calculation": ["The learned potential PET-MAD, first guess at the structure, which DFT may not use (44 atoms): 22 s on 4 vCPUs (AMD EPYC).", "VASP, vdW-DF3-opt2 single point, 2 runs (44 atoms): 18 min (12 k-points, spin-polarised, light settings) and 2.1 h (48 k-points) on 32 vCPUs (AMD EPYC).", "The learned potential PET-OMat, finite-difference Hessian to precondition DFT's relaxation (44 atoms): 36 s on 4 vCPUs (AMD EPYC).", "VASP, vdW-DF3-opt2 relaxation (44 atoms, 12 k-points, 8 steps): 1.8 h on 32 vCPUs (AMD EPYC).", "VASP, vdW-DF3-opt2 single point with band energies (44 atoms, 18 k-points, bands at 87 k-points): 72 min on 32 vCPUs (AMD EPYC).", "Together these used 173 vCPU-hours."]}}